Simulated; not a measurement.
{"formula": "LaCoZn2Ga", "space_group": "P4/mmm", "property": "magnetocrystalline anisotropy and orbital moments", "method": {"name": "r²SCAN with spin–orbit coupling, in the projected form, by second variation, summed by tetrahedra", "program": "dft", "known_error": "On 20 ferromagnetic metals in our tests, given their measured structures and orders, it had the measured easy direction for 16 and the anisotropy constant within a factor of two for 10, but another order can reverse its sign. r²SCAN has no unique form for spins that can tilt. On 60 random magnets with small cells, in the DFT code but with smearing, older PAW data and coarser k-meshes, the spin–orbit part in its multicollinear form, which we trust less, differed from the projected form's by a median of 21%, and had the other sign for 6. In the projected form, second variation came within 10% of self-consistent runs for 56 of the 58 of those that had both."}, "notes": ["The anisotropy is for 0 K, and includes the dipolar energy. We haven't tested the orbital moments against measurements.", "The remaining notes are on the crystal's structure and ground state.", "r²SCAN puts the magnetic metals Cr, Fe and Co too low in energy beside many of their compounds, so one that has been made can seem unstable, most of all where that element is among its competing phases.", "r²SCAN can give a metal moments that are too large, or that the real one lacks, and can choose the wrong order."], "structure": {"cell": {"a": 4.606, "c": 4.52}, "sites": [["La", "1a", 0, 0, 0], ["Co", "1d", 0.5, 0.5, 0.5], ["Zn", "2e", 0, 0.5, 0.5], ["Ga", "1c", 0.5, 0.5, 0]], "relaxed_in": "r²SCAN", "starting_structure": "a calculated one from the Alexandria database"}, "values": {"anisotropy_constant_MJ_per_m3": -0.05, "anisotropy_energy_meV_per_magnetic_atom": -0.03, "easy_plane_at_right_angles_to": "c", "direction_is_clear_of_the_k_point_error": true, "spin_magnetisation_T": 0.11, "orbital_moments_μB": {"spins along c": {"La": -0.005, "Co": 0.047}, "spins along a": {"La": -0.005, "Co": 0.05}}}, "ground_state": {"method": "r²SCAN", "program": "dft", "energy_above_hull_meV_per_atom": 131, "magnetic_order": "ferromagnetic"}, "notes_on_the_results": {"notes": ["Spin–orbit coupling is added to the collinear state by second variation. In r²SCAN the spin moments within atomic spheres are La 0.10, Co 0.79 μB.", "The spins lie in the plane at right angles to c. Along c they cost 0.0300 meV per magnetic atom more, so K = −0.050 MJ/m³, to within about 0.008 from the k-points and how they are summed.", "In meV per magnetic atom, the energy along a less that along c is made of −0.0279 from spin–orbit coupling in second variation with smearing, −0.0021 from removing the smearing and +0.0000 from the dipolar fields between the atoms (without a sample's shape). Half the change in each element's spin–orbit energy is La +0.0245, Co −0.0323, Zn +0.0229, Ga −0.0455. That splits what two elements cause together equally between them, and would add up to the first part if second order were exact.", "Orbital moments are means over a site's atoms, projected on orthogonalised (Löwdin) atomic orbitals, in second variation, and positive where parallel to the atom's spin.", "The anisotropy field 2|K|/M would be 1.17 T, but no field, magnetic hardness or energy product is given as a value where μ₀M is under 0.2 T.", "The dipolar part is summed over the spin density of the run without spin–orbit coupling. It leaves out each atom's field on itself, taking an atom to be all the points that lie nearest to it. With touching spheres as the atoms, it would be −0.0001 meV per magnetic atom, in place of +0.0000.", "In its projected form, r²SCAN sees the spin density only along the direction that is being tested, so a tilt of the spins away from that direction has no exchange field.", "The finest k-mesh has 3,456 points. The directions' energies are summed on it by tetrahedra, which have no smearing but converge more slowly with the k-mesh. The density, the spin and orbital moments and the elements' shares have a Gaussian smearing of 0.1 eV. The PAW data and the cutoff, of 561 eV, are the defaults of the DFT code."]}, "run_times": {"this_property": ["r²SCAN single point (5 atoms, 432 k-points, spin-polarised): 16 s on 4 vCPUs (Intel Xeon).", "NumPy and SciPy, dipolar sum over the spin density: 3 s on 4 vCPUs (Intel Xeon).", "r²SCAN single point with force-theorem magnetic anisotropy, continued from the converged state (5 atoms, 432 k-points, 3,456-point k-mesh for the non-self-consistent bands, spin-polarised): 98 s on 4 vCPUs (Intel Xeon).", "Together these used 7.8 vCPU-minutes."]}}